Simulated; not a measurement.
{"formula": "CeAg2ZnF8", "space_group": "P-1", "property": "effective masses", "method": {"name": "r²SCAN without spin–orbit coupling or phonons, as the bare bands' conductivity masses, averaged over each edge's carriers at 300 K", "program": "The DFT code and BoltzTraP2 26.3.1"}, "notes": ["A carrier's mass is the harmonic mean over directions.", "The distance to the next band is the least at one k-point, among the states within 0.1 eV of the edge.", "Values are capped at 50 mₑ. A heavier mass is only rough, and the interpolation's noise can make it far too light.", "Coordinates of k are in the reciprocal axes of the conventional cell.", "The remaining notes are on the crystal's structure and ground state.", "r²SCAN puts Cu's and Ag's filled d levels too high, so such a compound's gap is typically 1 to 2 eV too narrow, and can close."], "caution": "Some of these results are doubtful; see the notes after them.", "values": {"electron_mass_mₑ": 17, "electron_masses_by_direction_mₑ": {"along a": 5.6, "normal to the ac plane": "over 50", "along c": "over 50"}, "electron_density_of_states_mass_mₑ": 21, "effective_density_of_conduction_states_at_300_K_per_cm3": 2.4e+21, "conduction_bottom_at": "zone-boundary point k = (0.5, 0.5, 0)", "distance_to_the_next_conduction_band_eV": 0.02, "hole_mass_mₑ": 17, "hole_masses_by_direction_mₑ": {"at 26° from [011]": 9.7, "at 3° from the normal to the bc plane": 16, "at 6° from [01−1]": "over 50"}, "hole_density_of_states_mass_mₑ": 18, "effective_density_of_valence_states_at_300_K_per_cm3": 2e+21, "valence_top_at": "zone-boundary point k = (0.5, 0, 0)", "distance_to_the_next_valence_band_eV": 0.0}, "structure": {"cell": {"a": 3.831, "b": 5.589, "c": 8.043, "alpha": 85.75, "beta": 89.2, "gamma": 88.43}, "sites": [["Ag", "2i", 0.4894, 0.4632, 0.2868], ["Ce", "1a", 0, 0, 0], ["Zn", "1b", 0, 0, 0.5], ["F", "2i", 0.0043, 0.1396, 0.2672], ["F", "2i", 0.0125, 0.3145, 0.824], ["F", "2i", 0.4056, 0.7886, 0.4619], ["F", "2i", 0.4979, 0.2125, 0.0461]], "relaxed_in": "r²SCAN", "starting_structure": "a calculated one from the Alexandria database"}, "ground_state": {"method": "r²SCAN", "program": "dft", "energy_above_hull_meV_per_atom": 70, "magnetic_order": "none"}, "notes_on_the_results": {"notes": ["The conduction band comes within 0.02 eV of its bottom at the zone-boundary point k = (0.5, 0, 0) too.", "Electrons, whose edge lies at the zone-boundary point k = (0.5, 0.5, 0): 5.57 mₑ along a, 4000 normal to the ac plane and 7400 along c, with a harmonic mean of 16.7. Their band comes within 0.02 eV of that edge at the zone-boundary point k = (0.5, 0, 0), where the gap counts as direct. Their density-of-states mass, with all bands and valleys, is 21.1 mₑ. At the edge's own wavevector, the next band lies 0.09 eV higher. Among the states within 0.1 eV of the edge, that vertical distance falls to about 0.02 eV.", "Holes, whose edge lies at the zone-boundary point k = (0.5, 0, 0): 9.74 mₑ at 26° from [011], 16.2 at 3° from the normal to the bc plane and 100 at 6° from [01−1], with a harmonic mean of 17.2. Their density-of-states mass, with all bands and valleys, is 18.5 mₑ. At the edge's own wavevector, the next band lies 0.08 eV lower. Among the states within 0.1 eV of the edge, that vertical distance falls to zero.", "HSE06 puts the conduction bottom near k = (0.49, 0.12, −0.3), so the electrons' masses may differ from these.", "HSE06 puts the valence top near k = (0.49, 0.12, −0.3), so the holes' masses may differ from these.", "The gap of these bands, 0.62 eV, is well under HSE06's with spin–orbit coupling, 1.74, so their edges may be other states than the real ones, or have other shapes.", "The conduction band may be cerium's 4f, which r²SCAN misplaces.", "A check of the slopes at some points suggests that the interpolation makes the holes about 8% too heavy."], "on_the_method": {"known_error": "We have no test on bands as narrow as its electrons' and holes', whose masses depend strongly on the functional, and whose real carriers often hop as small polarons."}}, "run_times": {"this_property": ["r²SCAN single point with band energies, 5 runs (12 atoms, 120 k-points): from 16 s (bands at 184 k-points) to 30 s (bands at 320 k-points) on 16 vCPUs (Intel Xeon), summing to 1.7 min.", "r²SCAN single point with band energies (12 atoms, 120 k-points, bands at 1 k-point): 37 s on 4 vCPUs (Intel Xeon).", "BoltzTraP2, band interpolation and Boltzmann transport (12 atoms, 11 bands, 600 irreducible k-points): 10 s on 4 vCPUs (AMD EPYC).", "Together these used 30 vCPU-minutes."]}}